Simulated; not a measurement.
{"formula": "HfZr2Au", "space_group": "P4/mmm", "property": "electric field gradients and quadrupole couplings", "method": {"name": "r²SCAN", "program": "dft", "known_error": "These runs use's own PAW data, which differ from the ground state's."}, "notes": ["The gradients are for atoms at rest. Vzz is the tensor's principal value of largest size. A coupling is the size of eQVzz/h, for the isotope's tabulated quadrupole moment Q (Stone, IAEA, INDC(NDS)-0833, 2021).", "Spin–orbit coupling is left out, which can move the gradients at and beside Hf and Au. In our tests it moved some heavy elements' by next to nothing, and Bi's in Bi₂Se₃ by over half."], "caution": "Some of these results are doubtful; see the notes after them.", "values": {"sites": {"Hf": {"Vzz_1e21_V_per_m2": -1.12, "asymmetry": 0.0, "isotope": "177Hf", "quadrupole_coupling_size_MHz": 91.2, "highest_NQR_line_MHz": 19.5}, "Zr": {"Vzz_1e21_V_per_m2": 0.28, "asymmetry": 0.0, "isotope": "91Zr", "quadrupole_coupling_size_MHz": 1.21, "highest_NQR_line_MHz": 0.363}, "Au": {"Vzz_1e21_V_per_m2": -17.8, "asymmetry": 0.0, "Vzz_axis": "along c", "isotope": "197Au", "quadrupole_coupling_size_MHz": 235, "highest_NQR_line_MHz": 118}}}, "structure": {"cell": {"a": 3.213, "c": 8.246}, "sites": [["Hf", "1a", 0, 0, 0], ["Zr", "2h", 0.5, 0.5, 0.2644], ["Au", "1b", 0, 0, 0.5]], "relaxed_in": "r²SCAN", "starting_structure": "a calculated one from the Alexandria database"}, "ground_state": {"method": "r²SCAN", "program": "dft", "energy_above_hull_meV_per_atom": 36, "magnetic_order": "none"}, "notes_on_the_results": {"notes": ["By Löwdin's projections in the DFT code, Au's d orbitals hold 9.58 electrons, and dxy + dx²−y² − (dxz + dyz)/2 − dz² is +0.02, with z along the axis of Vzz. These counts move charge from anions to cations, so they compare only between sites with like neighbours, and to about 0.03 electron. A positive imbalance makes Vzz more positive, but uneven p orbitals, which aren't counted, often outweigh it.", "The gradient at Au is less sure than the known error says. Those of linear gold(I) were 11 to 38% too small, and those of square-planar gold(III) up to 1.9 mm/s off, most of all where the measured one is near zero.", "At Hf and Zr, a coarser mesh of k-points may change the gradient by up to a quarter, or by 0.04 × 10²¹ V/m² where it is small."]}, "run_times": {"this_property": ["r²SCAN single point with electric field gradients (4 atoms, 11,664 k-points): 2.8 min on 4 vCPUs (Intel Xeon).", "r²SCAN single point with electric field gradients on a coarser k-mesh as a check (4 atoms, 4,536 k-points): 68 s on 4 vCPUs (Intel Xeon).", "r²SCAN single point (4 atoms, 2,560 k-points): 23 s on 4 vCPUs (AMD EPYC).", "Together these used 17 vCPU-minutes."]}}